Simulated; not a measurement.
{"formula": "Sr2ZrSnO6", "space_group": "Fm-3m", "property": "effective masses", "method": {"name": "r²SCAN without spin–orbit coupling or phonons, as the bare bands' conductivity masses, averaged over each edge's carriers at 300 K", "program": "The DFT code and BoltzTraP2 26.3.1", "known_error": "In our tests against HSE06 with spin–orbit coupling, r²SCAN's mean masses were 8% off for the electrons of 12 semiconductors and 13% off for the holes of nine, which were mostly too light."}, "notes": ["The distance to the next band is the least at one k-point, among the states within 0.1 eV of the edge.", "The remaining notes are on the crystal's structure and ground state.", "The gap in r²SCAN is typically 20 to 30% too narrow, by our tests."], "values": {"electron_mass_mₑ": 0.4, "electron_density_of_states_mass_mₑ": 0.39, "effective_density_of_conduction_states_at_300_K_per_cm3": 6.1e+18, "conduction_bottom_at": "Γ", "distance_to_the_next_conduction_band_eV": 0.21, "hole_mass_mₑ": 1.9, "hole_density_of_states_mass_mₑ": 5.7, "effective_density_of_valence_states_at_300_K_per_cm3": 3.4e+20, "valence_top_at": "Γ", "distance_to_the_next_valence_band_eV": 0.0}, "structure": {"cell": {"a": 8.204}, "sites": [["Sr", "8c", 0.25, 0.25, 0.25], ["Zr", "4a", 0, 0, 0], ["Sn", "4b", 0.5, 0.5, 0.5], ["O", "24e", 0.2518, 0, 0]], "relaxed_in": "r²SCAN", "starting_structure": "a calculated one from the Materials Project"}, "ground_state": {"method": "r²SCAN", "program": "dft", "energy_above_hull_meV_per_atom": 33, "magnetic_order": "none"}, "notes_on_the_results": {"notes": ["Three bands meet at the valence top, to within 5 meV.", "The remaining notes are on the crystal's structure and ground state.", "The crystal lies 33 meV per atom above another structure of this formula, one from Alexandria in space group P2_1/c."]}, "run_times": {"this_property": ["r²SCAN single point with band energies, 4 runs (10 atoms, 4×4×4 k-mesh): from 7 s (bands at 20 k-points) to 13 s (bands at 108 k-points) on 4 vCPUs (AMD EPYC), summing to 38 s.", "r²SCAN single point with band energies, 2 runs (10 atoms, 4×4×4 k-mesh, bands at 320 k-points): 7 s each on 16 vCPUs (AMD EPYC).", "BoltzTraP2, band interpolation and Boltzmann transport (10 atoms, 7 bands, 247 irreducible k-points): 11 s on 4 vCPUs (AMD EPYC).", "Together these used 7.0 vCPU-minutes."]}}